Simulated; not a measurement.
{"formula": "Mn2VGe", "space_group": "P4/mmm", "property": "relaxed structure and formation energy", "method": {"name": "r²SCAN", "program": "dft", "known_error": "On magnetic metals in our tests, it missed measured formation enthalpies by 0.08 eV per atom and volumes by 2% on average. Its competing phases and elements may have used any of our builds. Put on one zero, their energies agreed within 0.13 meV per atom in nine of ten, but about one magnetic run in fifty ended in another state."}, "notes": ["A learned potential took the relaxation's first steps, and DFT finished it. No distortion of lower symmetry was looked for, except any that an order of spins or orbitals brings, so the crystal may be unstable against one.", "The hull is built from a list of measured and predicted phases of these elements, in the same method. Most of those were relaxed by a learned potential and then loosely by DFT, which in a few left the potential's cell as it was.", "In our tests the cohesive energies of 22 transition metals missed by 0.4 eV per atom on average, and a compound carries its elements' errors in proportion.", "The states at the Fermi level are averaged over about 0.1 eV.", "r²SCAN can give a metal moments that are too large, or that the real one lacks, and can choose the wrong order.", "r²SCAN's large moments on Mn made several metals' volumes over 5% too large in our tests."], "structure": {"cell": {"a": 4.028, "c": 3.472}, "sites": [["Mn", "2e", 0, 0.5, 0.5], ["V", "1a", 0, 0, 0], ["Ge", "1c", 0.5, 0.5, 0]], "relaxed_in": "r²SCAN", "before_relaxation": {"source": "a calculated one from the Open Quantum Materials Database", "space_group": "P4/mmm", "cell": {"a": 4.001, "c": 2.98}, "sites": [["Mn", "2e", 0, 0.5, 0.5], ["V", "1a", 0, 0, 0], ["Ge", "1c", 0.5, 0.5, 0]]}}, "values": {"formation_energy_eV_per_atom": -0.238, "energy_above_hull_meV_per_atom": 8, "cohesive_energy_eV_per_atom": 3.99, "band_gap_eV": 0.0, "states_at_fermi_level_per_eV_per_atom": 0.45, "unenhanced_sommerfeld_coefficient_mJ_per_K2_per_mol_of_atoms": 1.06, "density_g_per_cm3": 6.88, "volume_Å3_per_atom": 14.08, "magnetic_order": "ferrimagnetic", "kind_of_order_is_decided_in_this_method": true, "net_moment_μB_per_formula_unit": 4.79, "dimensions_of_bonding": 3, "is_polar": false, "nearest_neighbours_Å": {"Mn–Ge": 2.66, "Mn–V": 2.66}, "neighbours": {"Mn": "4 V at 2.66 Å, 4 Ge at 2.66 Å and 4 Mn at 2.85 Å [cuboctahedron]", "V": "8 Mn at 2.66 Å and 4 Ge at 2.85 Å [cuboctahedron]", "Ge": "8 Mn at 2.66 Å and 4 V at 2.85 Å [cuboctahedron]"}, "shortest_distances_of_other_pairs_Å": {"V–V": 3.47, "Ge–Ge": 3.47}, "lowest_mixture_of_other_formulas": [{"formula": "Mn5Ge2", "space_group": "Ibam", "share_of_atoms": 0.509, "formation_energy_eV_per_atom": -0.169, "structure_is_from": "the Materials Project"}, {"formula": "V5Mn6Ge", "space_group": "Cmmm", "share_of_atoms": 0.273, "formation_energy_eV_per_atom": -0.252, "structure_is_from": "Alexandria"}, {"formula": "V5Ge3", "space_group": "I4/mcm", "share_of_atoms": 0.218, "formation_energy_eV_per_atom": -0.422, "structure_is_from": "the Materials Project"}], "energy_above_that_mixture_meV_per_atom": 8}, "notes_on_the_results": {"notes": ["The formation energy is relative to antiferromagnetic δ-Mn (lower in r²SCAN than its usual form), bcc V and diamond Ge.", "Another structure of this formula, one from the Materials Project in space group Fm-3m, lies 8 meV per atom below the crystal. That structure has a formation energy of −0.246 eV per atom and 13.9 Å³ per atom, and is listed with 4 atoms in its primitive cell. On its own mesh of k-points, that structure's gap is zero in r²SCAN."]}, "run_times": {"relaxation_and_ground_state": ["The learned potential PET-OMat, first guess at the structure, which DFT may not use (4 atoms): 6 s on 4 vCPUs (Intel Xeon).", "r²SCAN single point, 3 runs (4 atoms, spin-polarised): from 10 s (180 k-points) to 25 s (768 k-points, light settings) on 4 vCPUs (Intel Xeon), summing to 53 s.", "r²SCAN relaxation, 2 runs (4 atoms, spin-polarised): 15 s (686 k-points, 4 steps) and 20 s (784 k-points, 8 steps) on 4 vCPUs (Intel Xeon).", "r²SCAN relaxation, 5 runs (spin-polarised): from 9 s (8 atoms, 384 k-points, 2 steps) to 25 s (8 atoms, 336 k-points, 12 steps) on 16 vCPUs, summing to 74 s.", "r²SCAN single point, 14 runs (spin-polarised, light settings): from 8 s (4 atoms, 504 k-points) to 27 s (8 atoms, 288 k-points) on 4 vCPUs (Intel Xeon), summing to 3.6 min.", "r²SCAN single point (8 atoms, 800 k-points, spin-polarised): 61 s on 16 vCPUs (Intel Xeon).", "r²SCAN single point with band energies (4 atoms, 3,744 k-points, bands at 328 k-points, spin-polarised): 13 s on 16 vCPUs (Intel Xeon).", "Together these used 60 vCPU-minutes."]}}